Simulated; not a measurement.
{"formula": "LiCa2BiSe4", "space_group": "P2/m", "property": "relaxed structure and formation energy", "method": {"name": "r²SCAN+rVV10", "program": "dft"}, "notes": ["A learned potential took the relaxation's first steps, and DFT finished it. No distortion of lower symmetry was looked for, except any that an order of spins or orbitals brings, so the crystal may be unstable against one.", "The values with spin–orbit coupling rest on a further run, with no atom moved. All the others leave it out. In our tests on four compounds of Pb, formation energies lay 0.12 eV per atom below measured enthalpies on average without the coupling, and 0.03 below with it.", "The hull is built from a list of measured and predicted phases of these elements, in the same method. Most of those were relaxed by a learned potential and then loosely by DFT, which in a few left the potential's cell as it was.", "Without spin–orbit coupling, which lowers free atoms of Tl, Pb, Bi and Po, the cohesive energy is too high.", "A label such as Ca1 counts that element's sites, in the structure's order.", "The formation energy is relative to bcc Li, fcc Ca, rhombohedral Bi and trigonal Se.", "Our list of phases has no other structure of this formula, so none was compared.", "Without spin–orbit coupling, the gap in r²SCAN+rVV10 of a compound of Pb, Bi or Po can be far wider than the real one, as it is in PbTe and Bi₂Te₃.", "With spin–orbit coupling a gap in r²SCAN+rVV10 is usually too narrow, so it needn't be nearer the real one than the gap without."], "structure": {"cell": {"a": 7.136, "b": 4.157, "c": 7.141, "beta": 108.86}, "sites": [["Li", "1a", 0, 0, 0], ["Ca", "1f", 0, 0.5, 0.5], ["Ca", "1g", 0.5, 0, 0.5], ["Bi", "1e", 0.5, 0.5, 0], ["Se", "2m", 0.245, 0, 0.756], ["Se", "2n", 0.2469, 0.5, 0.2469]], "relaxed_in": "r²SCAN+rVV10", "before_relaxation": {"source": "a calculated one from the Alexandria database", "space_group": "P2/m", "cell": {"a": 7.205, "b": 4.199, "c": 7.205, "beta": 108.77}, "sites": [["Li", "1a", 0, 0, 0], ["Ca", "1f", 0, 0.5, 0.5], ["Ca", "1g", 0.5, 0, 0.5], ["Bi", "1e", 0.5, 0.5, 0], ["Se", "2m", 0.245, 0, 0.7569], ["Se", "2n", 0.2472, 0.5, 0.2472]]}}, "values": {"formation_energy_eV_per_atom": -1.533, "energy_above_hull_meV_per_atom": 49, "cohesive_energy_eV_per_atom": 3.96, "band_gap_eV": 1.88, "gap_is_direct": false, "least_direct_gap_eV": 1.92, "density_g_per_cm3": 5.07, "volume_Å3_per_atom": 25.05, "magnetic_order": "none", "formation_energy_with_spin_orbit_eV_per_atom": -1.492, "band_gap_with_spin_orbit_eV": 1.23, "least_direct_gap_with_spin_orbit_eV": 1.31, "dimensions_of_bonding": 3, "is_polar": false, "nearest_neighbours_Å": {"Li–Se": 2.84, "Bi–Se": 2.9, "Ca–Se": 2.9}, "neighbours": {"Li": "6 Se (2 at 2.84 and 4 at 2.92 Å) [LiSe₆ octahedron]", "Ca1": "6 Se (2 at 2.90 and 4 at 2.94 Å) [CaSe₆ octahedron]", "Ca2": "6 Se (4 at 2.96 and 2 at 2.97 Å) [CaSe₆ octahedron]", "Bi": "6 Se (2 at 2.90 and 4 at 2.94 Å) [BiSe₆ octahedron]", "Se1": "1 Li at 2.84 Å, 2 Bi at 2.94 Å and 3 Ca (2 at 2.94 and 1 at 2.97 Å)", "Se2": "1 Bi at 2.90 Å, 3 Ca (1 at 2.90 and 2 at 2.96 Å) and 2 Li at 2.92 Å"}, "lowest_mixture_of_other_formulas": [{"formula": "CaSe", "space_group": "Fm-3m", "share_of_atoms": 0.5, "formation_energy_eV_per_atom": -2.337, "structure_is_from": "the Materials Project"}, {"formula": "LiBiSe2", "space_group": "R-3m", "share_of_atoms": 0.5, "formation_energy_eV_per_atom": -0.828, "structure_is_by_analogy": true}], "energy_above_that_mixture_meV_per_atom": 49}, "notes_on_the_results": {"notes": ["Through its 6 Se, Li shares edges with 2 Li, 6 Ca and 4 Bi, and corners with 6 Ca. Through its 6 Se, Ca1 shares edges with 4 Li, 6 Ca and 2 Bi, and corners with 6 Bi. Through its 6 Se, Ca2 shares edges with 2 Li, 6 Ca and 4 Bi, and corners with 6 Li. Through its 6 Se, Bi shares edges with 4 Li, 6 Ca and 2 Bi, and corners with 6 Ca.", "No moments survive from a start with parallel spins.", "The band gap is indirect, from Γ to the zone-boundary point k = (0, 0, 0.5). The least direct gap lies at the zone-boundary point k = (0, 0, 0.5). Here k is in the reciprocal axes of the conventional cell."], "on_the_method": {"known_error": "On compounds with a large volume per atom in our tests, it missed measured formation enthalpies by 0.06 eV per atom and volumes by 1.7% on average. Its competing phases and elements may have used any of our builds. Put on one zero, their energies agreed within 0.13 meV per atom in nine of ten, but about one magnetic run in fifty ended in another state."}}, "run_times": {"relaxation_and_ground_state": ["The learned potential PET-MAD, first guess at the structure, which DFT may not use (8 atoms): 8 s on 4 vCPUs (AMD EPYC).", "r²SCAN+rVV10 single point, 3 runs (8 atoms): from 9 s (32 k-points) to 23 s (48 k-points, spin-polarised) on 4 vCPUs (Intel Xeon), summing to 49 s.", "r²SCAN+rVV10 relaxation (8 atoms, 48 k-points, 5 steps): 14 s on 4 vCPUs (Intel Xeon).", "r²SCAN+rVV10 single point with band energies (8 atoms, 54 k-points, bands at 114 k-points): 15 s on 16 vCPUs (Intel Xeon).", "r²SCAN+rVV10 single point with band energies (8 atoms, 54 k-points, bands at 40 k-points): 14 s on 4 vCPUs (Intel Xeon).", "r²SCAN+rVV10+SOC single point with band energies, 2 runs (8 atoms, 32 k-points): 13 s (bands at 14 k-points) and 13 s (with a search for the band edges over many further k-points) on 16 vCPUs (Intel Xeon).", "Together these used 17 vCPU-minutes."]}}